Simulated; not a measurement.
{"formula": "Zr6AuIn", "space_group": "Pm-3", "property": "Bader charges", "method": {"name": "r²SCAN, with Bader's analysis of the density", "program": "our DFT code", "known_error": "In our tests on over 100 crystals, our DFT code's and VASP's mean charges of an element differed by 0.01 e in the median, and by about 0.3 e at most, in perchlorates, where our DFT code's match a calculation with all the electrons."}, "notes": ["A Bader charge is not an oxidation state: in a salt it's usually smaller, and in an alloy it also counts how the atoms share the space.", "Our own script averages the atoms' charges, and gives any maximum of the density on a bond between two like atoms of a non-metal or metalloid to those atoms.", "Electrons between the atoms, as in an electride, count as an atom's unless the density has a maximum there.", "The values leave out spin–orbit coupling."], "values": {"mean_charges_e": {"Zr": 0.66, "Au": -2.35, "In": -1.61}, "mean_basin_volumes_Å3": {"Zr": 18.9, "Au": 30.2, "In": 28.4}}, "structure": {"cell": {"a": 5.565}, "sites": [["Zr", "6f", 0.2454, 0, 0.5], ["Au", "1a", 0, 0, 0], ["In", "1b", 0.5, 0.5, 0.5]], "relaxed_in": "r²SCAN", "starting_structure": "a calculated one from the Alexandria database"}, "ground_state": {"method": "r²SCAN", "program": "our DFT code", "energy_above_hull_meV_per_atom": 1, "magnetic_order": "none"}, "run_times": {"this_property": ["Our DFT code, r²SCAN single point with Bader charges (8 atoms, 500 k-points): 16 s on 4 vCPUs (AMD EPYC)."]}}